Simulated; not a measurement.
{"formula": "Yb2Cu3(TeO3)4Cl4", "space_group": "P-1", "property": "effective masses", "method": {"name": "r²SCAN+rVV10 without spin–orbit coupling or phonons, as the bare bands' conductivity masses, averaged over each edge's carriers at 300 K", "program": "The DFT code and BoltzTraP2 26.3.1"}, "notes": ["A carrier's mass is the harmonic mean over directions.", "The distance to the next band is the least at one k-point, among the states within 0.1 eV of the edge.", "Spin–orbit coupling on its heavy atoms can change the masses markedly.", "The moments are held in their order, which a real crystal may have lost at 300 K. Another order, even of nearly the same energy, can halve or double a heavy mass.", "Values are capped at 50 mₑ. A heavier mass is only rough, and the interpolation's noise can make it far too light.", "The remaining notes are on the crystal's structure and ground state.", "r²SCAN binds trivalent Yb too weakly, by about 0.6 eV for each Yb atom beyond its usual error, and divalent YbCl₂ by 0.4, in our tests against measurement. It also puts Yb's filled 4f levels too high, which narrows the gap of a compound of divalent Yb or closes it.", "Beside the open 4f shell of trivalent Ce, Eu or Yb, the gap in r²SCAN+rVV10 usually opens at the 4f levels, and was 4 to 8 times too narrow in our tests on five oxides.", "r²SCAN+rVV10 can choose the wrong magnetic order, or give one to a crystal that really has none."], "caution": "Some of these results are doubtful; see the notes after them.", "values": {"electron_mass_mₑ": "over 50", "electron_masses_by_direction_mₑ": {"at 22° from the normal to the bc plane": "over 50", "at 8° from [110]": "over 50", "normal to the ab plane": "over 50"}, "electron_mass_within_layers_mₑ": "over 50", "electron_density_of_states_mass_mₑ": 18, "effective_density_of_conduction_states_at_300_K_per_cm3": 2e+21, "distance_to_the_next_conduction_band_of_its_spin_eV": 0.0, "hole_mass_mₑ": 14, "hole_masses_by_direction_mₑ": {"at 3° from a": 6.1, "at 4° from the normal to the ac plane": 24, "at 4° from c": "over 50"}, "hole_mass_within_layers_mₑ": 9.8, "hole_density_of_states_mass_mₑ": 6.4, "effective_density_of_valence_states_at_300_K_per_cm3": 4e+20, "distance_to_the_next_valence_band_of_its_spin_eV": 0.03}, "structure": {"cell": {"a": 5.436, "b": 8.087, "c": 9.126, "alpha": 82.49, "beta": 91.35, "gamma": 77.77}, "sites": [["Yb", "2i", 0.3064, 0.3294, 0.0082], ["Cu", "1a", 0, 0, 0], ["Cu", "2i", 0.3976, 0.0929, 0.7023], ["Te", "2i", 0.1773, 0.6773, 0.2477], ["Te", "2i", 0.1942, 0.7357, 0.7443], ["Cl", "2i", 0.2413, 0.9597, 0.4177], ["Cl", "2i", 0.271, 0.3535, 0.5625], ["O", "2i", 0.03, 0.1816, 0.1129], ["O", "2i", 0.0665, 0.5223, 0.1355], ["O", "2i", 0.1225, 0.1538, 0.8344], ["O", "2i", 0.3664, 0.7927, 0.115], ["O", "2i", 0.4085, 0.551, 0.8637], ["O", "2i", 0.4407, 0.8581, 0.7892]], "relaxed_in": "r²SCAN+rVV10", "starting_structure": "a calculated one from the Materials Project"}, "ground_state": {"method": "r²SCAN+rVV10", "program": "dft", "energy_above_hull_meV_per_atom": 0, "magnetic_order": "antiferromagnetic"}, "notes_on_the_results": {"notes": ["Electrons: 57 mₑ at 22° from the normal to the bc plane, 110 at 8° from [110] and 82000 normal to the ab plane, with a harmonic mean of 110. Within the layers the mass runs from 57 mₑ at 22° from the normal to the bc plane to 110 at 8° from [110], with a harmonic mean of 75. Their density-of-states mass, with all bands and valleys, is 18.3 mₑ. At the edge's own wavevector, the next band of its spin lies 0.07 eV higher. Among the states within 0.1 eV of the edge, that vertical distance falls to zero.", "Holes: 6.14 mₑ at 3° from a, 24.0 at 4° from the normal to the ac plane and 160 at 4° from c, with a harmonic mean of 14.2. Within the layers the mass runs from 6.14 mₑ at 3° from a to 24.2 at 9° from the normal to the ac plane, with a harmonic mean of 9.79. Their density-of-states mass, with all bands and valleys, is 6.38 mₑ. At the edge's own wavevector, the next band of its spin lies 0.17 eV lower. Among the states within 0.1 eV of the edge, that vertical distance falls to about 0.03 eV.", "The gap of these bands, 0.40 eV, is well under HSE06's, 3.39, but HSE06 can overstate the gaps of such compounds, so either may be the nearer.", "The magnetic cell is twice as large as the crystal's primitive cell. That folds the bands, so the next band can be the same one, brought from another wavevector.", "The interpolation failed our checks on a uniform k-mesh of 80 points, so these masses are from one of 216, with any finer points near the band edges.", "The remaining notes are on the crystal's structure and ground state.", "The ground state's band edges weren't searched for again with spin–orbit coupling, so its gap with that may be too wide."], "on_the_method": {"known_error": "We have no test on magnets or on bands as narrow as its electrons' and holes', whose masses depend strongly on the functional, and whose real carriers often hop as small polarons."}}, "run_times": {"this_property": ["r²SCAN+rVV10 single point with band energies, 17 runs (50 atoms, 48 k-points, spin-polarised): from 54 s (bands at 1 k-point) to 9.1 min (bands at 160 k-points) on 16 vCPUs, summing to 70 min.", "BoltzTraP2, band interpolation and Boltzmann transport, 2 runs (50 atoms, 16 bands): 5 s (155 irreducible k-points) and 15 s (613 irreducible k-points) on 4 vCPUs (AMD EPYC).", "Together these used 19 vCPU-hours."]}}